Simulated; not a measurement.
{"formula": "Tl2BaCeSe4", "space_group": "P2/m", "property": "refractive index and optical absorption", "method": {"name": "r²SCAN+rVV10 by independent particles, moved to HSE06's gap, without excitons, local fields, phonons or spin–orbit coupling", "program": "dft", "known_error": "In our tests on 54 crystals with direct gaps over 1.2 eV, it missed the refractive index measured below the gap by 3% on average, while Abbe numbers were about a quarter too high, and absorption near the edge was often only half the measured."}, "notes": ["The onsets share the error of HSE06's gap. In our three tests on gaps that end in an empty f level, HSE06 without spin–orbit coupling lay 0 to 1.1 eV above the measured optical gap.", "Coordinates of k are in the reciprocal axes of the conventional cell.", "The remaining notes are on the crystal's structure and ground state.", "r²SCAN leaves the 4f electron of trivalent Ce at the Fermi level, which can make an insulator a metal. A partly filled 4f shell has several states in r²SCAN, and a calculation can end in one that is up to 0.1 eV per atom above the lowest.", "The ground state's two gaps alone don't show whether spin–orbit coupling has inverted the bands.", "With spin–orbit coupling a gap in r²SCAN+rVV10 is usually too narrow, unless the bands are inverted, so it needn't be nearer the real one than the gap without."], "caution": "Some of these results are doubtful; see the notes after them.", "values": {"refractive_index_at_long_wavelengths": 2.82, "electronic_permittivity": 7.97, "refractive_index_at_589_nm": 2.92, "refractive_index_at_589_nm_by_polarisation": {"along c": 2.61, "perpendicular to the bc plane": 3.04, "along b": 3.09}, "birefringence_at_long_wavelengths": 0.227, "birefringence_at_589_nm": 0.476, "abbe_number": null, "onset_of_direct_absorption_at_1_per_μm_eV": 1.3, "onset_above_band_gap_eV": 0.58, "onset_of_direct_absorption_at_10_per_μm_eV": 1.72, "direct_absorption_at_589_nm_per_μm": 8.7, "efficiency_of_an_ideal_solar_cell_0.5_μm_thick_by_direct_absorption_percent": 14.5}, "structure": {"cell": {"a": 7.785, "b": 4.412, "c": 7.905, "beta": 108.72}, "sites": [["Tl", "1a", 0, 0, 0], ["Tl", "1e", 0.5, 0.5, 0], ["Ba", "1f", 0, 0.5, 0.5], ["Ce", "1g", 0.5, 0, 0.5], ["Se", "2m", 0.2782, 0, 0.7206], ["Se", "2n", 0.289, 0.5, 0.2867]], "relaxed_in": "r²SCAN+rVV10", "starting_structure": "a calculated one from the Alexandria database"}, "ground_state": {"method": "r²SCAN+rVV10", "program": "dft", "energy_above_hull_meV_per_atom": 53, "magnetic_order": "none"}, "notes_on_the_results": {"notes": ["Every transition is moved up by 0.69 eV, which makes the least direct gap 1.00 eV, as in HSE06. The band gap in HSE06 is 0.73 eV, and without phonons nothing is absorbed between the two.", "The transition across r²SCAN+rVV10's least direct gap, at the zone-boundary point k = (0, 0, 0.5), is forbidden or nearly so: its Kane energy 2|p|²/m is under 0.01 eV. The first transition at that point whose mean Kane energy is 1 eV or more lies 2.99 eV higher.", "Direct absorption that is under 1 per μm, but can still matter in a thick piece, begins at the least direct gap of 1.00 eV.", "The polarisations' onsets lie close together: their spread, from where one reaches 1 per μm to where all do, is 0.05 eV.", "Up to 8 eV, the mean ε₂, smoothed by 0.1 eV, has peaks of 4.0 at 1.8 eV, 5.7 at 2.6 eV and 12 at 4.7 eV.", "Light of 589 nm lies above the direct gap, so the index there is the real part of a complex one, which we haven't tested and which can change fast with the wavelength. The mean index rises by 0.0552 from 656 to 486 nm, for an Abbe number of 34.9, which doesn't count, since the crystal absorbs at or near those wavelengths.", "Sunlight (AM1.5G) offers 59.3 mA/cm² above the band gap of 0.73 eV, of which a film 500 nm thick on a mirror, with no reflection at its front, absorbs 36.3 by direct transitions. With only the radiative loss of a perfect absorber with that gap, a film's efficiency would be 14.5%. That is as uncertain as the absorption near the edge.", "The shift exceeds the gap that it corrects, so the strength of the absorption near the edge is uncertain. If p, d or f levels of Tl form a band edge, spin–orbit coupling mixes them, which can brighten a weak or forbidden transition, though not one that parity forbids. r²SCAN+rVV10 misplaces the f levels of Ce, so the transitions from or to them are unreliable.", "Spin–orbit coupling, which is left out, narrows the least direct gap by 0.10 eV, and may move the onsets by as much.", "The remaining notes are on the crystal's structure and ground state.", "In r²SCAN+rVV10, a gap as narrow as this crystal's is often half the real one, or less.", "Its Ce comes out tetravalent, with no moment, which is doubtful in a compound without N, O, F or Cl: in our tests Ce was trivalent in all 30 such compounds that had a gap and a measured structure, though most of their formulas ask for that. So the real crystal, if it exists, may have moments on Ce, and then a narrower gap or none, whatever the method's usual error."]}, "run_times": {"this_property": ["HSE06 single point with band energies, 2 runs (8 atoms, 54 k-points): 3.2 min (bands at 5 k-points) and 3.9 min (bands at 7 k-points) on 16 vCPUs (Intel Xeon).", "HSE06 single point (8 atoms, 54 k-points): 1.7 min on 16 vCPUs (Intel Xeon).", "r²SCAN+rVV10 single point with independent-particle optics (8 atoms, 120 k-points, 60-point k-mesh for the optics, 118 bands, k·p interpolation between the k-points): 2.0 min on 4 vCPUs (Intel Xeon).", "r²SCAN+rVV10 single point with independent-particle optics (8 atoms, 120 k-points, 1 k-point for the optics, 29 empty bands): 86 s on 4 vCPUs (Intel Xeon).", "Together these used 2.6 vCPU-hours."]}}